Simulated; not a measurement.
{"formula": "BaCaZr8(PO4)12", "space_group": "P-1", "property": "effective masses", "method": {"name": "r²SCAN without spin–orbit coupling or phonons, as the bare bands' conductivity masses, averaged over each edge's carriers at 300 K", "program": "The DFT code and BoltzTraP2 26.3.1"}, "notes": ["A carrier's mass is the harmonic mean over directions.", "The distance to the next band is the least at one k-point, among the states within 0.1 eV of the edge.", "A density-of-states mass gives the effective density of states at 300 K, and can lie under the conductivity mass where a band isn't parabolic.", "Values are capped at 50 mₑ. A heavier mass is only rough, and the interpolation's noise can make it far too light.", "The calculated cell is nearly 2 copies of a smaller one. That folds the bands, so the next band can be the same one, brought from another wavevector.", "The remaining notes are on the crystal's structure and ground state.", "The gap in r²SCAN is typically 20 to 30% too narrow, by our tests."], "caution": "Some of these results are doubtful; see the notes after them.", "values": {"electron_mass_mₑ": 16, "electron_masses_by_direction_mₑ": {"at 22° from b": 6.9, "at 11° from [011]": 25, "at 2° from a": "over 50"}, "electron_density_of_states_mass_mₑ": 7.0, "effective_density_of_conduction_states_at_300_K_per_cm3": 4.7e+20, "distance_to_the_next_conduction_band_eV": 0.05, "hole_mass_mₑ": 32, "hole_masses_by_direction_mₑ": {"at 17° from b": 26, "at 14° from [1−1−1]": 36, "at 25° from the normal to the bc plane": 39}, "hole_density_of_states_mass_mₑ": 19, "effective_density_of_valence_states_at_300_K_per_cm3": 2.1e+21, "distance_to_the_next_valence_band_eV": 0.0}, "structure": {"cell": {"a": 8.738, "b": 9.309, "c": 12.754, "alpha": 94.99, "beta": 90, "gamma": 90.07}, "sites": [["Ba", "1a", 0, 0, 0], ["Ca", "1h", 0.5, 0.5, 0.5], ["Zr", "2i", -0.0012, 0.2839, 0.3542], ["Zr", "2i", 0.0038, 0.3029, 0.8442], ["Zr", "2i", 0.4954, 0.7953, 0.3559], ["Zr", "2i", 0.5014, 0.7929, 0.8571], ["P", "2i", 0.1354, 0.3455, 0.1073], ["P", "2i", 0.1496, 0.6311, 0.3953], ["P", "2i", 0.2187, 0.0033, 0.7519], ["P", "2i", 0.2919, 0.5045, 0.7391], ["P", "2i", 0.3506, 0.8579, 0.1082], ["P", "2i", 0.3613, 0.1454, 0.3931], ["O", "2i", 0.0422, 0.2685, 0.1876], ["O", "2i", 0.0509, 0.6874, 0.4884], ["O", "2i", 0.0948, 0.2767, -0.0036], ["O", "2i", 0.0944, 0.5055, 0.1126], ["O", "2i", 0.0936, 0.0933, 0.812], ["O", "2i", 0.1003, 0.7069, 0.2989], ["O", "2i", 0.138, 0.4676, 0.3726], ["O", "2i", 0.1436, 0.8895, 0.6755], ["O", "2i", 0.1824, 0.8106, 0.0932], ["O", "2i", 0.1872, 0.5798, 0.6656], ["O", "2i", 0.19, 0.1623, 0.3757], ["O", "2i", 0.2008, 0.3954, 0.7975], ["O", "2i", 0.3066, 0.3291, 0.1262], ["O", "2i", 0.3151, 0.9339, 0.8342], ["O", "2i", 0.314, 0.1034, 0.6882], ["O", "2i", 0.3201, 0.6656, 0.42], ["O", "2i", 0.354, 0.023, 0.1167], ["O", "2i", 0.3687, 0.6137, 0.8184], ["O", "2i", 0.4151, 0.423, 0.6698], ["O", "2i", 0.3949, 0.9859, 0.4064], ["O", "2i", 0.4118, 0.7977, 0.2083], ["O", "2i", 0.4111, 0.24, 0.4932], ["O", "2i", 0.445, 0.7982, 0.0136], ["O", "2i", 0.4537, 0.1982, 0.3025]], "relaxed_in": "r²SCAN", "starting_structure": "a calculated one from the Materials Project"}, "ground_state": {"method": "r²SCAN", "program": "dft", "energy_above_hull_meV_per_atom": 2, "magnetic_order": "none"}, "notes_on_the_results": {"notes": ["Electrons: 6.90 mₑ at 22° from b, 25.1 at 11° from [011] and 150 at 2° from a, with a harmonic mean of 15.7. Their density-of-states mass, with all bands and valleys, is 7.01 mₑ. At the edge's own wavevector, the next band lies 0.16 eV higher. Among the states within 0.1 eV of the edge, that vertical distance falls to about 0.05 eV.", "The interpolation failed our checks on a uniform k-mesh of 60 points, so these masses are from one of 150, with any finer points near the band edges."], "on_the_method": {"known_error": "We have no test on bands as narrow as its electrons' and holes', whose masses depend strongly on the functional, and whose real carriers often hop as small polarons."}}, "run_times": {"this_property": ["r²SCAN single point with band energies, 13 runs (70 atoms, 12 k-points): from 22 s (bands at 1 k-point) to 5.3 min (bands at 320 k-points) on 16 vCPUs, summing to 35 min.", "BoltzTraP2, band interpolation and Boltzmann transport, 2 runs (70 atoms, 30 bands): 5 s (159 irreducible k-points) and 12 s (1,110 irreducible k-points) on 4 vCPUs (AMD EPYC).", "Together these used 9.3 vCPU-hours."]}}